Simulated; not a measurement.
{"fragment": "CHCHCHCHC(C)O", "formula": "C6H4O", "face": "Ir(211)", "about": "Part of a network of reactions for the thermal atomic layer deposition of Ir on itself. The slab was cut from the crystal at rev-vdW-DF2's lattice (a = 3.859 Å), and is 8.5 Å thick, with its lowest 50% of atoms held. It has (111) terraces three atoms wide, between (100) steps. In rev-vdW-DF2's tests of this slab with Cl, CO and an adatom, a finer k-mesh than the energies' moved an energy of adsorption by up to 0.008 eV (0.4%), a wider cell (where the site was the same) by 0.009 eV (0.5%), and more held layers by 0.02 eV (1.2%), where the percentages are of those energies' mean size.", "method": "Plane-wave PAW DFT. rev-vdW-DF2 made the structures and vibrations, from starts that learned potentials proposed, and r²SCAN+rVV10, optB88-vdW and RPBE are single points on those structures. optB88-vdW is close kin to rev-vdW-DF2, so their agreement shows little, and RPBE has no dispersion, so it binds large fragments too weakly. A star marks what is adsorbed. Each fragment is alone in its cell on a clean face, where a film that grows is crowded and rough. Energies are electronic, with no zero-point energy unless they say so. The slab is Ir72, with its lowest 36 atoms held, in a cell of 1.09 nm² by 25 Å, with a dipole correction. Its k-mesh is 2×2 shifted for structures and 3×3 shifted for energies, which are extrapolated from a Gaussian smearing of 0.2 eV. Each energy had a search for lower electronic states. rev-vdW-DF2's also tested for a magnet, and the other methods have spin only where it found one. Free molecules and solids were relaxed in rev-vdW-DF2 too, in cells and meshes of their own, and each method has one cutoff for them and the slab. Atoms count as bonded within 1.22 times the sum of their covalent radii plus 0.1 Å, and hollows of different stacking aren't told apart. Wavenumbers are with the slab held still, so by the reduced mass the stretch of a bond to one of its atoms is too low, by up to about half where that atom is much the lighter.", "search": "The learned potential PET-MAD relaxed 112 starts, which were made by docking it at random sites. It then tried 96 changes to the lowest. Another learned potential relaxed 144 more starts. DFT relaxed 5 of the proposed structures.", "known_errors": ["Against 9 binding energies of H, O and small molecules on Ru, Rh and Ir, derived from measurements, the mean absolute error was 0.33 eV (29% of the mean size) in rev-vdW-DF2, 0.49 (43%) in r²SCAN+rVV10, 0.33 (29%) in optB88-vdW and 0.29 (25%) in RPBE. In rev-vdW-DF2, all of them were too strong. RPBE's error is mostly that of NH₃ and two alkanes, which it binds too weakly or not at all. In rev-vdW-DF2, 7 differences between them of over 0.2 eV (0.61 on average) were 25% off, and 100% had the right sign. So rev-vdW-DF2 missed our pass mark (0.2 eV and 25%, with differences under 50% off and 85% right in sign). Trends between faces are barely tested. No measured case had a halogen, a precursor or a large ligand, or was on Mo or a compound.", "A random 75 early fragments were searched again, about three times as hard and from another seed. In rev-vdW-DF2 that found a state over 0.1 eV lower (3% of a mean formation energy) in 6 of them, by at most 0.8 eV. The larger ones among them had had about 50 to 65 starts on PET-MAD, where later ones have 112."], "first_starts_that_became_something_else_on_PET-MAD": {"cyclo[C(O)CCHCHCHCH]*": 7, "CHCHCHCHCCO*": 3, "CCHCHCHC(C)O* + H*": 3, "cyclo[C(O)CCH(CHCHCH)]*": 2, "others": 9}, "formation_energy_eV": {"reaction": "6 CH4(g) + H2O(g) → CHCHCHCHC(C)O* + 11 H2(g)", "rev-vdW-DF2": 5.35, "r²SCAN+rVV10": 5.85, "optB88-vdW": 5.5, "RPBE": 7.69, "range": "2.34 eV, 38% of their mean size (0.50 eV without RPBE)", "signs": "agree"}, "in_rev-vdW-DF2": {"bonded": "C to 4 Ir; C to 1 Ir (×3); C to 2 Ir", "bonds_to_the_slab_Å": {"C1–Ir(s)": [2.15, 2.16, 2.16, 2.19], "C4–Ir(s)": [2.1], "C6–Ir(s)": [2.49], "C8–Ir(s)": [2.21], "C10–Ir(s)": [2.0, 2.24]}, "own_bonds_Å": {"C1–C2": 1.51, "C2–O3": 1.22, "C2–C4": 1.52, "C4–C6": 1.47, "C6–C8": 1.43, "C8–C10": 1.43}, "bader_charge_e": -0.75, "bader_charges_e": {"C1": -0.45, "C2": 0.99, "O3": -1.08, "C4": -0.11, "C6": -0.05, "C8": -0.07, "C10": -0.26}, "work_function_eV": {"clean": 5.53, "with_it": 5.25}, "d_band_centre_of_the_bonded_atoms_when_clean_eV": -2.05, "largest_move_of_a_slab_atom_Å": 0.13, "wavenumbers_cm-1": "65 140 177 232 248 251 301 336 396 469 507 550 643 656 701 787 822 881 901 922 984 1057 1069 1164 1190 1226 1372 1399 1618 2933 3004 3033 3045", "poses_and_their_eV_above_it_on_the_structures_mesh": [["C to 4 Ir; C to 1 Ir (×3); C to 2 Ir", 0.0], ["C to 3 Ir; O to 1 Ir; C to 1 Ir (×3); C to 2 Ir", 0.11], ["C to 4 Ir; O to 1 Ir; C to 1 Ir; C to 2 Ir", 0.23], ["C to 3 Ir; C to 1 Ir (×3); C to 2 Ir", 0.32]], "structure_Å": "C1 0.00 0.00 0.28; C2 0.82 0.46 1.46; O3 0.99 -0.25 2.43; C4 1.49 1.82 1.33; H5 0.83 2.61 1.72; C6 2.87 1.91 1.85; H7 3.31 0.97 2.20; C8 3.57 3.11 2.20; H9 4.34 3.02 2.97; C10 3.33 4.38 1.60; H11 3.92 5.21 2.01; Ir(s) 1.46 -0.35 -1.31; Ir(s) -0.63 1.36 -1.28; Ir(s) -2.09 -0.42 0.03; Ir(s) 0.00 -2.15 0.01; Ir(s) 1.81 2.28 -0.70; Ir(s) 4.28 3.00 0.11; Ir(s) 2.11 4.84 0.08"}, "run_times": ["a search for a fragment's poses with the learned potential PET-MAD (83 atoms): 1,039 s on 16 vCPUs (Intel Xeon).", "relaxations with a learned potential, and not DFT (83 atoms): 28 s on one shared H100.", "rev-vdW-DF2 relaxation of a slab, 6 runs (72 to 83 atoms): 37 to 314 s each on 16 vCPUs (AMD EPYC, Intel Xeon).", "rev-vdW-DF2 single point on a slab, with a search for lower electronic states, 3 runs (72 to 83 atoms): 23 to 738 s each on 16 vCPUs (AMD EPYC, Intel Xeon).", "r²SCAN+rVV10 single point on a slab, with a search for lower electronic states, 2 runs (72 to 83 atoms): 120 to 487 s each on 16 vCPUs (AMD EPYC, Intel Xeon).", "optB88-vdW single point on a slab, with a search for lower electronic states, 2 runs (72 to 83 atoms): 48 to 141 s each on 16 vCPUs (AMD EPYC).", "RPBE single point on a slab, with a search for lower electronic states, 2 runs (72 to 83 atoms): 37 to 55 s each on 16 vCPUs (AMD EPYC).", "rev-vdW-DF2 force constants of an adsorbate by finite differences in the DFT code, 2 runs (83 atoms): 1,294 to 1,541 s each on 16 vCPUs (AMD EPYC, Intel Xeon)."]}